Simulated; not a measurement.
{"formula": "NiTiMoO6", "space_group": "P4_2nm", "property": "piezoelectric response", "method": {"name": "r²SCAN+U (U = 2.4 eV on Ni, 1.4 eV on Ti and 2.7 eV on Mo), from the Berry phases and stresses of strained cells, the Born charges and the vibrations at Γ, at 0 K", "program": "dft", "known_error": "In our tests of r²SCAN on three crystals like wurtzite, d₃₃ was 2 to 20% from the measured one, and a soft crystal's coefficients, or those whose electrons' and atoms' parts largely cancel, can be much further off; none of those tests was on a magnet."}, "notes": ["The remaining notes are on the crystal's structure and ground state.", "In our tests on oxides of divalent Mn or Ni, the gap in r²SCAN with a U was mostly too narrow, by up to 1.8 eV.", "r²SCAN+U can choose the wrong magnetic order, or give one to a crystal that really has none."], "structure": {"cell": {"a": 4.645, "c": 8.86}, "sites": [["Ni", "2a", 0, 0, 0], ["Ti", "2a", 0, 0, 0.3286], ["Mo", "2a", 0, 0, 0.6661], ["O", "4c", 0.189, 0.189, 0.5027], ["O", "4c", 0.2018, 0.2018, 0.82], ["O", "4c", 0.2061, 0.2061, 0.1729]], "relaxed_in": "r²SCAN+U (U = 2.4 eV on Ni, 1.4 eV on Ti and 2.7 eV on Mo)", "starting_structure": "a calculated one from the Alexandria database"}, "values": {"largest_longitudinal_e_C_per_m2": null, "largest_longitudinal_d_pC_per_N": null, "largest_shear_d_pC_per_N": null, "size_of_hydrostatic_d_pC_per_N": null, "largest_longitudinal_g_mV_m_per_N": null, "largest_thickness_coupling_k2_percent": null, "largest_shear_thickness_coupling_k2_percent": null, "largest_clamped_film_e31f_C_per_m2": null, "largest_harvesting_figure_GPa": null, "e_C_per_m2": null, "d_pC_per_N": null}, "ground_state": {"method": "r²SCAN+U", "program": "dft", "energy_above_hull_meV_per_atom": 57, "magnetic_order": "antiferromagnetic"}, "notes_on_the_results": {"notes": ["No reliable coefficients were found. A vibration at Γ is imaginary, at 141i cm⁻¹, so in r²SCAN+U the crystal would distort, unless zero-point motion or heat holds it. The response to a strain is given only at a minimum. That vibration's kinetic energy is 47% Ti and 47% Mo. Moving the atoms along the vibration at 141i cm⁻¹ would lower the space group to Cm or Pc, or further, depending on how its components are combined."]}, "run_times": {"this_property": ["r²SCAN+U finite-difference Γ-point phonons with their ground state (36 atoms, 54 k-points, spin-polarised): 81 min on 16 vCPUs (Intel Xeon).", "r²SCAN+U single point with Berry-phase polarisation, 55 runs (36 atoms, 112 k-points, spin-polarised): 65 s to 4.9 min each on 16 vCPUs, summing to 2.5 h.", "HSE06 single point (36 atoms, 12 k-points, spin-polarised): 3.2 min on 16 vCPUs (Intel Xeon).", "HSE06 DFPT permittivity and Born charges with their ground state (36 atoms, 12 k-points, further k-points of its own for the field's response, spin-polarised): 12 min on 32 vCPUs (Intel Xeon).", "Together these used 69 vCPU-hours."]}}